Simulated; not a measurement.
{"formula": "Nb5In", "space_group": "Cmmm", "property": "optical response and colour of a metal", "method": {"name": "r²SCAN", "program": "dft", "known_error": "In our tests on 21 metals, its reflectance near 633 nm missed the measured one by 4 percentage points in the median, but by 19 to 28 in copper, TiN and AuAl₂, and in an earlier test by 38 in VN."}, "notes": ["The spectrum is that of independent particles, without local fields or spin–orbit coupling. The free electrons' damping isn't calculated, but taken as 0.1 eV. The transitions between bands are smeared by 0.1 eV, and their lifetimes, which would smooth peaks and dips, are left out.", "A reflectance is a flat surface's at normal incidence, and the colour is that of its mirror reflection in daylight. They and ε are means over polarisations. The film is free-standing and has that mean ε, and the sunlight is AM1.5G. The sphere is far smaller than the wavelength, and a value for a range is a mean over photon energy. The dip is the lowest clear local minimum from 390 to 750 nm, and its place is only rough.", "The lowest plasmon is taken as the first energy at which ε₁ rises through zero with an ε₂ under 2, or under 5 if that zero is sharp. The strongest peak of energy loss can lie far higher. Over 8 eV ε₁ often grazes zero, so the plasmon can be many eV wide, and another zero could have counted. Its energy hasn't been tested against measurement."], "values": {"unscreened_plasma_energy_of_free_electrons_eV": 4.27, "least_unscreened_plasma_energy_over_polarisations_eV": 3.78, "polarisation_of_plasmon_and_onset": "along c", "lowest_plasmon_eV": 19.69, "interband_onset_eV": null, "reflectance_percent": {"450 nm": 52, "550 nm": 59, "633 nm": 64, "650 nm": 64}, "permittivity_at_633_nm": {"ε1": -6.2, "ε2": 30}, "dip_in_reflectance": {"wavelength_nm": 440, "reflectance_percent": 52}, "interband_ε2": {"0.5 eV": 99, "0.75 eV": 68, "1 eV": 49, "1.25 eV": 38, "1.5 eV": 34, "2 eV": 28, "3 eV": 19, "5 eV": 13}, "plasmonic_quality_−ε1/ε2_at_633_nm": 0.21, "colour_CIELAB": {"L*": 82, "a*": 2, "b*": 7, "C*": 7}, "sunlight_absorbed_by_an_opaque_piece_percent": 37, "daylight_through_a_10_nm_film_percent": 19, "width_of_hyperbolic_range_eV": 0.0, "absorption_of_a_small_sphere_in_water_um2_per_um3": {"400 to 700 nm": 12, "700 to 1350 nm": 3.8}, "mean_interband_ε2_from_800_to_2500_nm": 53}, "structure": {"cell": {"a": 4.664, "b": 13.725, "c": 3.465}, "sites": [["Nb", "2a", 0, 0, 0], ["Nb", "4i", 0, 0.3234, 0], ["Nb", "4j", 0, 0.1615, 0.5], ["In", "2c", 0.5, 0, 0.5]], "relaxed_in": "r²SCAN", "starting_structure": "a guess, made by putting other elements into a known structure and scaling its cell"}, "ground_state": {"method": "r²SCAN", "program": "dft", "energy_above_hull_meV_per_atom": 8, "magnetic_order": "none"}, "notes_on_the_results": {"notes": ["The free electrons' plasma energy is 4.27 eV (3.8 along a, 4.0 along b and 5.0 along c). The plasmon is given for light polarised along c, where the crystal conducts best. That polarisation's ε₁ first rises through zero at 2.95 eV, but with an ε₂ of 17 that is too damped to count as a plasmon. The lowest zero that is sharp, or has little loss, is the plasmon at 19.69 eV.", "For light polarised along c, the ε₂ of the transitions between bands is already over 1 at 0.3 eV, the lowest energy that is looked at, so no onset is given. A clear window, in which it stays under 1 just above the plasmon, is looked for only where the plasmon lies under 5 eV.", "The absorption of a small sphere of it in water has no strong, clear peak between 0.5 and 5 eV, but rises to 40 μm² per μm³ by 5 eV. The sphere's plasmon needs ε₁ near −3.5 and a small ε₂.", "From 2.49 eV to 3.32 eV, ε₁ is negative for one polarisation and positive for another, and that is the widest of several such stretches. But to count as hyperbolic it has to be larger in size than ε₂ in both, and no such range is 0.05 eV wide. Within that stretch it comes nearest at 2.73 eV, where ε is 0.31 + 19i along a, 2.8 + 19i along b and −2.4 + 16i along c."]}, "run_times": {"this_property": ["r²SCAN single point with independent-particle optics (6 atoms, 560 k-points, 140-point k-mesh for the optics, 99 bands, k·p interpolation between the k-points): 75 s on 4 vCPUs (Intel Xeon)."]}}